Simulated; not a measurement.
{"formula": "Rb3NpO4(OH)2·3H2O", "space_group": "C2/c", "property": "effective masses", "method": {"name": "r²SCAN without spin–orbit coupling or phonons, as the bare bands' conductivity masses, averaged over each edge's carriers at 300 K", "program": "The DFT code and BoltzTraP2 26.3.1"}, "notes": ["A carrier's mass is the harmonic mean over directions.", "The distance to the next band is the least at one k-point, among the states within 0.1 eV of the edge.", "A density-of-states mass gives the effective density of states at 300 K, and can lie under the conductivity mass where a band isn't parabolic.", "Values are capped at 50 mₑ. A heavier mass is only rough, and the interpolation's noise can make it far too light.", "In reality an actinide's 5f bands are much changed by spin–orbit coupling and by correlation, which are left out, so the figures for any edge that is made of them are only a rough guide.", "Coordinates of k are in the reciprocal axes of the conventional cell.", "The remaining notes are on the crystal's structure and ground state.", "Where empty 5f levels set the gap, that in r²SCAN can be far narrower than a hybrid functional's, and we haven't tested it against measurement.", "With spin–orbit coupling a gap in r²SCAN is usually too narrow, so it needn't be nearer the real one than the gap without."], "caution": "Some of these results are doubtful; see the notes after them.", "values": {"electron_mass_mₑ": "over 50", "electron_masses_by_direction_mₑ": {"along [101]": "over 50", "along b": "over 50", "at 26° from [10−1]": "over 50"}, "electron_density_of_states_mass_mₑ": 42, "effective_density_of_conduction_states_at_300_K_per_cm3": 6.9e+21, "conduction_bottom_at": "zone-boundary point k = (1, 0, 0)", "distance_to_the_next_conduction_band_eV": 0.0, "hole_mass_mₑ": 18, "hole_masses_by_direction_mₑ": {"at 23° from the normal to the ab plane": 11, "along b": 25, "at 9° from [10−1]": 29}, "hole_density_of_states_mass_mₑ": 16, "effective_density_of_valence_states_at_300_K_per_cm3": 1.7e+21, "valence_top_at": "zone-boundary point k = (0.5, 0.5, −0.5)", "distance_to_the_next_valence_band_eV": 0.0}, "structure": {"cell": {"a": 12.204, "b": 11.001, "c": 7.824, "beta": 92.11}, "sites": [["Rb", "4e", 0, 0.0612, 0.25], ["Rb", "8f", 0.2, 0.4081, 0.4575], ["Np", "4c", 0.25, 0.25, 0], ["O", "4e", 0, 0.5126, 0.25], ["O", "8f", 0.0744, 0.3458, 0.9959], ["O", "8f", 0.0766, 0.1764, 0.5715], ["O", "8f", 0.1872, 0.117, 0.876], ["O", "8f", 0.2211, 0.1745, 0.2079], ["H", "8f", 0.0179, 0.2388, 0.5568], ["H", "8f", 0.0299, 0.4313, 0.842], ["H", "8f", 0.0561, 0.3896, 0.0987], ["H", "8f", 0.1028, 0.1764, 0.6909]], "relaxed_in": "r²SCAN", "starting_structure": "a calculated one from the Materials Project"}, "ground_state": {"method": "r²SCAN", "program": "dft", "energy_above_hull_meV_per_atom": 0, "magnetic_order": "none"}, "notes_on_the_results": {"notes": ["The conduction band comes within 0.02 eV of its bottom at the zone-boundary point k = (0.5, 0.5, −0.5) too.", "Electrons, whose edge lies at the zone-boundary point k = (1, 0, 0): 3900 mₑ along [101], 15000 along b and 20000 at 26° from [10−1], with a harmonic mean of 8100. Their band comes within 0.02 eV of that edge at the zone-boundary point k = (0.5, 0.5, −0.5), where the gap counts as direct. Their density-of-states mass, with all bands and valleys, is 42.1 mₑ. Two bands meet at the edge.", "With spin–orbit coupling the conduction bottom is at Γ, so the electrons' masses may differ from these.", "The gap of these bands, 1.91 eV, is well under HSE06's with spin–orbit coupling, 3.41, so their edges may be other states than the real ones, or have other shapes."], "on_the_method": {"known_error": "We have no test on bands as narrow as its electrons' and holes', whose masses depend strongly on the functional, and whose real carriers often hop as small polarons."}}, "run_times": {"this_property": ["r²SCAN single point with band energies, 5 runs (42 atoms, 16 k-points): from 13 s (bands at 5 k-points) to 80 s (bands at 320 k-points) on 16 vCPUs (AMD EPYC), summing to 3.8 min.", "BoltzTraP2, band interpolation and Boltzmann transport (42 atoms, 8 bands, 214 irreducible k-points): 6 s on 4 vCPUs (AMD EPYC).", "Together these used 60 vCPU-minutes."]}}